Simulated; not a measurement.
{"formula": "Mg4HgS5", "space_group": "R3m", "property": "point defect", "of": {"defect": "La on Hg's site"}, "method": {"name": "HSE06 supercell at one k-point, with the atoms held where r²SCAN left them after a search in PBEsol, and corrected for its size", "program": "VASP 6.6.1, with our DFT code for the band gap and the permittivities, and pydefect 0.10.1 for the correction"}, "notes": ["Charges from +1 to −1 were calculated, in a supercell of 70 atoms whose images lie 10.7 Å apart. There, at one mean-value k-point, away from Γ, VASP relaxed twelve defect structures with PBEsol, and then, with r²SCAN, the best at each charge that the defect held. A relaxation stops, often at its first step in the second functional, once it is predicted to gain under 4 meV more in the first or 8 meV in the second, and that gain is counted. One that runs out of steps may have up to 50 meV left. The size correction (after Kumagai and Oba) uses a static permittivity of 7.3 to 8.7 by axis.", "Where La has a partly filled d or f shell, its levels are less sure, since its structures and spins come from semilocal functionals, and a hybrid too can misplace such a shell.", "Only the nearest neighbours are listed, so longer bonds may be left out.", "The remaining notes are on the crystal's structure and ground state.", "The gap in r²SCAN is typically 20 to 30% too narrow, by our tests."], "caution": "Some of these results are doubtful; see the notes after them.", "values": {"host_band_gap_eV": 2.28, "stable_charges": null, "transition_levels": [{"charges": "+1/0", "above_valence_band_eV": null, "below_conduction_band_eV": null}, {"charges": "0/-1", "above_valence_band_eV": null, "below_conduction_band_eV": null}]}, "structure": {"cell": {"a": 4.044, "c": 49.432}, "sites": [["Mg", "3a", 0, 0, 0], ["Mg", "3a", 0, 0, 0.1969], ["Mg", "3a", 0, 0, 0.3988], ["Mg", "3a", 0, 0, 0.7978], ["Hg", "3a", 0, 0, 0.597], ["S", "3a", 0, 0, 0.1472], ["S", "3a", 0, 0, 0.3492], ["S", "3a", 0, 0, 0.5454], ["S", "3a", 0, 0, 0.7482], ["S", "3a", 0, 0, 0.9505]], "relaxed_in": "r²SCAN", "starting_structure": "a calculated one from the Alexandria database"}, "ground_state": {"method": "r²SCAN", "program": "our DFT code", "energy_above_hull_meV_per_atom": 38, "magnetic_order": "none"}, "notes_on_the_results": {"notes": ["VASP then ran HSE06 on four of the defect's structures and on the perfect cell, with the atoms held. Those are the states that were stable in r²SCAN or might become so, with any other spin that lay lowest in PBEsol but that neither of the two could hold, and the hybrid hasn't tested any other charge. The valence-band top is the perfect cell's highest level, moved by r²SCAN's step from its k-point to the true top, and the gap of 2.3 eV is HSE06's by our DFT code. These values leave out spin–orbit coupling, which narrows the ground state's gap by 0.03 eV.", "As the Fermi level rises through the gap, the defect's charge seems to go from +1 to 0, then −1. (+1/0) isn't settled: at a charge of 0, the study in r²SCAN, with self-interaction taken out, traps its electron, and the hybrid binds it less than that study does, and by under 0.6 eV if at all, on a structure from that study. Whatever that state's energy, the charges +1 and −1 cross 2.24 eV above the valence-band top and 0.04 eV below the conduction-band bottom, so the donor level is at least that deep. (0/−1) isn't settled: at a charge of 0, the study in r²SCAN, with self-interaction taken out, traps its electron, and the hybrid binds it less than that study does, and by under 0.6 eV if at all, on a structure from that study. The charge of −1 may not be stable at all, since the state at a charge of 0 may lie lower.", "Counting from the valence-band top, the study from r²SCAN's energies, in the same gap, has (+1/0) at 1.91 eV. That study's energy at a charge of 0 isn't plain r²SCAN's, whose self-interaction tends to spread a carrier. The trapped electron's energy is taken from its orbital, as calculated in the same structure without that carrier. Not all of that study's levels are settled.", "At a charge of +1, it has 4 S at 2.68 to 2.78 Å, where Hg had 4 S at 2.54 Å. At a charge of −1, it has 4 S at 2.68 to 2.82 Å and 1 Hg at 3.07 Å, where Hg had 4 S at 2.54 Å, and one Hg atom has moved 1.2 Å towards the defect's site.", "With self-interaction taken out, the study in r²SCAN traps an electron 0.38 eV from the conduction-band bottom, at a charge of 0. Methods can differ by half an eV or more on such a carrier, even on one structure.", "These further numbers aren't settled. A state at a charge of 0 isn't counted, since a carrier is bound less than in r²SCAN with its self-interaction taken out. If it is counted, then by HSE06's own states, at +1, 0 and −1, (+1/0) lies 0.13 eV inside the conduction band.", "No starting structure put a second electron into the first one's distortion, so a state with two may lie lower than any here, which would deepen its level or add one."], "on_the_method": {"known_error": "Twenty donors' levels were 0.13 eV from measured ones on average, but the eight deeper than 0.1 eV were 0.3 off and the worst 1.2."}}, "run_times": {"this_property": ["Our DFT code, r²SCAN single point (10 atoms, 49 k-points): 8 s on 4 vCPUs (AMD EPYC).", "Our DFT code, HSE06 single point (10 atoms, 49 k-points): 19 s on 16 vCPUs (Intel Xeon).", "Our DFT code, r²SCAN single point with band energies (10 atoms, 100 k-points, bands at 4 k-points): 6 s on 4 vCPUs (AMD EPYC).", "Our DFT code, r²SCAN DFPT Γ-point phonons, permittivity and Born charges with their ground state (10 atoms, 100 k-points, further k-points of its own for the field's response): 55 s on 16 vCPUs (AMD EPYC).", "pydefect, finite-size charge corrections, 19 runs: 2 to 7 s each on 4 vCPUs, summing to 60 s.", "Its runs, timed or not, include those on the perfect crystal, and the semilocal search for the defect's structures."]}}